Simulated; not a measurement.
{"formula": "SrCu2Au10", "space_group": "Fmmm", "property": "electric field gradients and quadrupole couplings", "method": {"name": "r²SCAN", "program": "dft", "known_error": "These runs use's own PAW data, which differ from the ground state's."}, "notes": ["The gradients are for atoms at rest. Vzz is the tensor's principal value of largest size. A coupling is the size of eQVzz/h, for the isotope's tabulated quadrupole moment Q (Stone, IAEA, INDC(NDS)-0833, 2021). A site's number counts its element's sites in the structure's order.", "Spin–orbit coupling is left out, which can move the gradients at and beside Au. In our tests it moved some heavy elements' by next to nothing, and Bi's in Bi₂Se₃ by over half."], "caution": "Some of these results are doubtful; see the notes after them.", "structure": {"cell": {"a": 5.433, "b": 13.206, "c": 13.239}, "sites": [["Sr", "4a", 0, 0, 0], ["Cu", "8d", 0.25, 0, 0.25], ["Au", "8e", 0.25, 0.25, 0], ["Au", "16m", 0, 0.1057, 0.3852], ["Au", "16m", 0, 0.1651, 0.179]], "relaxed_in": "r²SCAN", "starting_structure": "a calculated one from the Alexandria database"}, "values": {"sites": {"Sr": {"Vzz_1e21_V_per_m2": null}, "Cu": {"Vzz_1e21_V_per_m2": 2.9, "asymmetry": 0.44, "isotope": "63Cu", "quadrupole_coupling_size_MHz": 15.4, "highest_NQR_line_MHz": 7.94}, "Au1": {"Vzz_1e21_V_per_m2": -20.4, "asymmetry": 0.68, "Vzz_axis": "at 23° to its shortest bond (to Au)", "isotope": "197Au", "quadrupole_coupling_size_MHz": 270, "highest_NQR_line_MHz": 145}, "Au2": {"Vzz_1e21_V_per_m2": -19.0, "asymmetry": 0.0, "Vzz_axis": "at 32° to its shortest bond (to Cu)", "isotope": "197Au", "quadrupole_coupling_size_MHz": 251, "highest_NQR_line_MHz": 126}, "Au3": {"Vzz_1e21_V_per_m2": 13.0, "asymmetry": 0.73, "Vzz_axis": "towards a neighbouring Au", "isotope": "197Au", "quadrupole_coupling_size_MHz": 172, "highest_NQR_line_MHz": 93.1}}}, "ground_state": {"method": "r²SCAN", "program": "dft", "energy_above_hull_meV_per_atom": 14, "magnetic_order": "none"}, "notes_on_the_results": {"notes": ["In 10²¹ V/m², Vzz comes out as +0.38 (asymmetry 0.82) at Sr. That isn't given as a value, since it changes much with the k-points.", "By Löwdin's projections in the DFT code, Au1's d orbitals hold 9.73 electrons, and dxy + dx²−y² − (dxz + dyz)/2 − dz² is +0.03, with z along the axis of Vzz; Au2's d orbitals hold 9.75 electrons, and dxy + dx²−y² − (dxz + dyz)/2 − dz² is +0.03, with z along the axis of Vzz; Au3's d orbitals hold 9.79 electrons, and dxy + dx²−y² − (dxz + dyz)/2 − dz² is +0.01, with z along the axis of Vzz. These counts move charge from anions to cations, so they compare only between sites with like neighbours, and to about 0.03 electron. A positive imbalance makes Vzz more positive, but uneven p orbitals, which aren't counted, often outweigh it.", "The gradient at Au1, Au2 and Au3 is less sure than the known error says. Those of linear gold(I) were 11 to 38% too small, and those of square-planar gold(III) up to 1.9 mm/s off, most of all where the measured one is near zero.", "At Cu, a coarser mesh of k-points may change the gradient by up to a quarter, or by 0.04 × 10²¹ V/m² where it is small.", "Where the asymmetry is near 1, Vzz's sign and axis say little."]}, "run_times": {"this_property": ["r²SCAN single point with electric field gradients (13 atoms, 768 k-points): 90 s on 4 vCPUs (Intel Xeon).", "r²SCAN single point with electric field gradients on a coarser k-mesh as a check (13 atoms, 360 k-points): 86 s on 4 vCPUs (Intel Xeon).", "r²SCAN single point (13 atoms, 360 k-points): 29 s on 16 vCPUs (Intel Xeon).", "Together these used 19 vCPU-minutes."]}}